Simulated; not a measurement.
{"film": "amorphous In–Sn oxide (In:Sn = 5:1)", "defect": "one added H", "series": "Added H atoms in amorphous In–Sn oxide (In:Sn = 5:1), from site to site", "method": "Plane-wave PAW DFT in our DFT code, at the one k-point (¼, ¼, ¼) and at the film's own fixed lattice. r²SCAN found the structures, with the middle of a smooth cutoff at 330 eV in the searches and then at 540 eV. HSE06, DD-PBE0 and HISS are single points at those structures, at 510 eV. DD-PBE0 has 1/ε∞ = 0.242 of exact exchange, by the film's calculated ε∞, and HISS is a double range-separated hybrid. An even number of electrons was relaxed without spin, and then tested for a lower magnetic state in r²SCAN, but in the hybrids only at saddles with a narrow gap. \"HSE06, relaxed\" is no single point, but has each structure converged again in HSE06. At each charge DFT relaxed starting structures about the site, and for a full shell that stayed there a learned potential proposed more. The lowest form at the site was taken, which needn't be the lowest in the cell. Where hops were searched, it then settled, step by step, into any lower minimum that it reaches with its electrons kept, either over less than 0.2 eV or, if that minimum is no hop away, by a way no higher than its lowest hop. Values are for the settled form unless they say otherwise. H was searched throughout one sphere, of radius 3.5 Å about an O, so its forms lie at different places. At +1 it's a hydroxyl. At −1 it was searched as H⁻ on metal, and separately as a hydroxyl beside two electrons that metals trap within 4.2 Å of the H, and a level takes the lower of those in each method unless it says otherwise. That second search mostly began by drawing two metals together as the O between them made way, or by making room for a lone pair on any Sn, Sb or Ge. It had no learned potential, hops or settling, so how fast its form arises is unknown, and charge 0 wasn't started from it. A hop moves an O or H by over 1.5 Å to another site, or changes what an H is bonded to. It keeps any trapped electrons at every minimum and saddle on its way, and in r²SCAN has a barrier back of at least 0.15 eV. Its barrier is r²SCAN's highest saddle over the start, with no zero-point energy or correction for images. Where it has several, those within 0.1 eV of that one were tested too, and some lower ones, as where its prefactor is large. Its rate adds the waiting time over any of them that lengthens the wait by a quarter or more in some method. An untested one may still be the slowest. A rate is along that one way, and counts no time in any minimum but the start. A hop's end may fall further. A single hop may be undone, so these aren't the activation energies of diffusion. Climbing-image nudged elastic bands (NEBs) ran towards the likeliest neighbouring minima. A saddle was sought at each hump, and any that converged was relaxed down both sides, until saddles, or NEBs with no hump, joined the two ends, or a few rounds had run. The lowest hops found are given, with each sort of end in turn. Rates are from harmonic transition-state theory with quantum modes and no thermal expansion, times Skodje and Truhlar's tunnelling factor for a parabolic barrier. A prefactor is one saddle's rate divided by exp(−barrier/kT), so it includes the zero-point energy, which the barrier leaves out. Every method's rate has r²SCAN's prefactor, in which any other mode within 15 cm⁻¹ of zero counts as 15. The modes are the whole cell's, at the lower cutoff. Structures and charges are r²SCAN's. A metal counts as bonded to O and to H within 2.65 and 2.45 Å for In and 2.6 and 2.35 Å for Sn. A bond to O is broken or made if it passes that by 0.15 Å on both sides. Coordinates are in Å from the O, the vacant site, the H or the middle of two H.", "film's_making": "The film is modelled by 6 cubic and periodic cells of 155 atoms, with no surface and no hydrogen of their own. They're fully oxidised (In at +3, Sn at +4), so no cation dopes them, and they have no carriers. A learned potential cooled each from a melt, at 30 K/ps from 1,900 to 700 K, at no pressure. Its cations began mixed at random, and cells so small can't show whether they would separate. 3 more of this film's cells were dropped for beginning to crystallise. r²SCAN relaxed the cells to zero pressure, though a cube keeps a shear stress, mostly of 1 to 2 GPa, and aged them: it put a vacancy (neutral, and +2) or a proton at each O, or a hydride beside each metal atom, relaxed, undid that and relaxed again, and kept forms that were over 0.04 eV lower with no O–O or metal–metal bond. A wider search can still find lower ones. A sputtered or ALD film isn't made so, and its structure may differ.", "known_errors": "A random sample of defects was repeated, across some tens of amorphous oxides of In or Sn with various other cations. At the same structures, 55 r²SCAN barriers differed in VASP by 0.04 eV (root mean square; 5% of their mean). Against the RPA at the same structures, 227 barriers differed by 14% of their mean in r²SCAN, 8% in HSE06, 7% in DD-PBE0 and 18% in HISS (root mean squares). On average r²SCAN's were 7% lower, and HISS's 7% higher. The following tests are of the same methods in amorphous In–Ga–Zn oxides, and not in this film. At 34 sites r²SCAN's search was repeated with twice the effort and another seed. Of their 50 lowest barriers, 37 stayed within 0.05 eV. The rest moved by a median of 24%, and three several-fold, mostly as the defect began in another form. At the full cutoff and with opposite finite differences, 12 hops' r²SCAN prefactors moved by 0.08 of a decade (root mean square; 20%), but the harmonic approximation itself wasn't tested. Converged again in cells eight times as large, in r²SCAN at the lower cutoff, 61 barriers moved by 0.10 eV (root mean square; 12% of their mean), and most where the defect rearranges the film widely. Nine more had saddles whose filled level lay over r²SCAN's conduction edge or within 0.3 eV of it, and at least four of those ionised. Even with their electrons kept at the defect, the nine fell by 25% on average (17% in HSE06 at those structures), and two by over 75%. ", "lab_check": "Nothing that this method gives for defects in this film has been checked against measurements. Against six measured amorphous oxides with Sn or Mg, HSE06's gaps were on average 31% too narrow, and HISS's and DD-PBE0's 12 and 15% off (root mean squares). What follows is of the same method in oxides of In, Ga and Zn alone. We found no measurement of single hops in a film, or of H⁻'s, so only H⁺'s long-range diffusion was tested. For H⁺ in crystalline In₂O₃, HSE06's diffusivity at 450 °C was 6 times the measured one, within our bar of 30 times, but its activation energy was 44% (0.21 eV) too high, which misses our bar of 25%. In amorphous InGaZnO₄, HSE06's diffusivity (a geometric mean of eight cells) was off from four measured ones by a factor of 12 (from the logarithms' root mean square), within the bar of 30, being about 12 times too low at 100 °C and 19 times too high at 400. Its activation energy was 54% (0.44 eV) over the slope through those four, which misses the bar of 25%, and the other methods' were 46 to 68% over. The search was widened after the first comparison, in which HSE06 had a factor of 14 and 61%. The four are from one study, by way of a later paper's figure, of films rich in H whose ratio we took to be 1:1:1, and don't lie on one line: deuterium's slope up to 200 °C is 0.89 eV, and H's from 300 °C is 1.29. In crystalline ZnO, where we set no bar as measured slopes disagree, HSE06's diffusivity at 300 °C was about 85 times two measured ones, which traps may lower. Models of films' anneals and transistors' drift that were built on like calculations have missed their tests against measurements.", "cell": {"atoms": "In50 Sn10 O95", "side_Å": 12.69, "film's_density_g/cm³": 6.92}, "site": "cell 3, site 96, an O that was chosen at random, apart from its cell's others", "charges": [{"charge": "+1", "start": {"hydrogen_is": "a hydroxyl", "hydrogen": [{"nearest_O_Å": 0.989, "next_O_Å": 1.64, "between_those_O_Å": 2.62, "nearest_O's_metals": "Sn at 2.14 Å (6 O), In at 2.23 Å (5 O), In at 2.59 Å (6 O)", "Bader_charge_e": 0.59}]}, "search": "16 relaxations at neighbouring places, 27 NEBs and 28 saddles, after pooling with another search in this cell", "hops": [{"hop": "the proton moves to another O", "saddles_on_the_way": 2, "H_moves_Å": [4.38], "film's_change": {"furthest_move": "O by 0.91 Å", "move_over_0.5_Å": "2 O", "bonds_broken": "1 In–O"}, "saddle": {"its_unstable_mode_moves_most": "H", "hydrogen": [{"nearest_O_Å": 0.97, "next_O_Å": 2.0, "between_those_O_Å": 2.72, "nearest_O's_metals": "In at 2.08 Å (6 O), In at 2.15 Å (6 O), In at 2.16 Å (6 O)", "Bader_charge_e": 0.59}], "atoms_within_3.5_Å_of_the_moving_H_xyz": "H 0.00 0.00 0.00; O -0.10 -0.96 -0.06; O 1.16 1.22 -1.09; O 0.39 1.06 1.85; O -1.92 0.93 0.53; In -0.21 2.30 0.04; In 1.56 -1.05 -1.43; In -2.13 -1.05 -0.55; In 0.68 -1.35 1.92; O 2.18 -1.90 0.54; Sn -1.57 1.05 2.57; O -1.08 -0.94 3.12; O -2.54 -0.17 -2.39", "imaginary_wavenumber_cm⁻¹": 46}, "end": {"hydrogen_is": "a hydroxyl", "hydrogen": [{"nearest_O_Å": 0.991, "next_O_Å": 1.77, "between_those_O_Å": 2.72, "nearest_O's_metals": "In at 2.10 Å (6 O), In at 2.10 Å (5 O)", "Bader_charge_e": 0.62}]}, "end_over_the_start_eV": {"r²SCAN": -0.41, "HSE06": -0.38, "DD-PBE0": -0.39, "HISS": -0.35, "HSE06, relaxed": -0.38}, "barrier_eV": {"r²SCAN": 0.5, "HSE06": 0.5, "DD-PBE0": 0.5, "HISS": 0.5}, "barrier's_range_across_methods": {"eV": 0.0, "percent_of_their_mean": 0}, "zero-point_change_eV": -0.01, "rates": {"100 °C": {"prefactor_THz": 2.3, "log10_of_the_rate_per_second": {"r²SCAN": 5.6, "HSE06": 5.6, "DD-PBE0": 5.6, "HISS": 5.7}, "range_in_decades": 0.0, "H's_rate_over_D's": 1.0}, "250 °C": {"prefactor_THz": 2.4, "log10_of_the_rate_per_second": {"r²SCAN": 7.6, "HSE06": 7.6, "DD-PBE0": 7.6, "HISS": 7.6}, "range_in_decades": 0.0, "H's_rate_over_D's": 1.0}, "400 °C": {"prefactor_THz": 2.5, "log10_of_the_rate_per_second": {"r²SCAN": 8.7, "HSE06": 8.7, "DD-PBE0": 8.7, "HISS": 8.7}, "range_in_decades": 0.0, "H's_rate_over_D's": 1.0}}, "notes": ["At the saddle, a run in relaxed HSE06 failed."]}, {"hop": "the proton moves to another O", "saddles_on_the_way": 2, "at_the_highest": "a rearrangement on the way", "H_moves_Å": [2.98], "film's_change": {"furthest_move": "O by 1.10 Å", "move_over_0.5_Å": "3 O", "bonds_broken": "3 In–O", "bonds_made": "1 In–O"}, "saddle": {"its_unstable_mode_moves_most": "O", "hydrogen": [{"nearest_O_Å": 1.008, "next_O_Å": 1.66, "between_those_O_Å": 2.66, "nearest_O's_metals": "Sn at 2.09 Å (6 O), In at 2.31 Å (6 O), In at 2.39 Å (6 O)", "Bader_charge_e": 0.6}], "moving_O's_metals": "In at 2.03 Å (5 O), In at 2.07 Å (6 O)", "atoms_within_3.5_Å_of_the_moving_O_xyz": "O 0.00 0.00 0.00; H -0.63 -1.06 1.11; In 1.70 -0.54 0.97; In -1.88 0.87 -0.08; O -0.85 -1.78 1.79; O -0.94 2.29 -1.56; In 0.65 1.28 -2.70; O 2.28 1.45 1.53; O -0.59 -0.33 -3.04; O -1.44 2.61 1.08; O -2.67 0.28 1.88; O -1.15 -2.80 -1.35; O -3.18 -0.47 -1.24; In 0.16 3.45 -0.05; O 1.35 -3.09 0.90", "imaginary_wavenumber_cm⁻¹": 56}, "end": {"hydrogen_is": "a hydroxyl", "hydrogen": [{"nearest_O_Å": 0.984, "next_O_Å": 2.0, "between_those_O_Å": 2.92, "nearest_O's_metals": "In at 2.19 Å (6 O), In at 2.27 Å (6 O), In at 2.39 Å (6 O)", "Bader_charge_e": 0.62}]}, "end_over_the_start_eV": {"r²SCAN": -0.34, "HSE06": -0.29, "DD-PBE0": -0.29, "HISS": -0.27, "HSE06, relaxed": -0.29}, "barrier_eV": {"r²SCAN": 0.56, "HSE06": 0.61, "DD-PBE0": 0.61, "HISS": 0.65, "HSE06, relaxed": 0.6}, "barrier's_range_across_methods": {"eV": 0.09, "percent_of_their_mean": 15}, "zero-point_change_eV": -0.03, "rates": {"100 °C": {"prefactor_THz": 16.0, "log10_of_the_rate_per_second": {"r²SCAN": 5.6, "HSE06": 5.0, "DD-PBE0": 5.0, "HISS": 4.4, "HSE06, relaxed": 5.1}, "range_in_decades": 1.2, "H's_rate_over_D's": 1.2}, "250 °C": {"prefactor_THz": 13.0, "log10_of_the_rate_per_second": {"r²SCAN": 7.7, "HSE06": 7.3, "DD-PBE0": 7.3, "HISS": 6.8, "HSE06, relaxed": 7.4}, "range_in_decades": 0.9, "H's_rate_over_D's": 1.1}, "400 °C": {"prefactor_THz": 12.0, "log10_of_the_rate_per_second": {"r²SCAN": 8.8, "HSE06": 8.5, "DD-PBE0": 8.5, "HISS": 8.2, "HSE06, relaxed": 8.6}, "range_in_decades": 0.7, "H's_rate_over_D's": 1.1}}}, {"hop": "the proton moves to another O", "saddles_on_the_way": 4, "H_moves_Å": [3.55], "film's_change": {"furthest_move": "O by 0.73 Å", "move_over_0.5_Å": "1 O", "bonds_broken": "2 In–O", "bonds_made": "1 In–O"}, "saddle": {"its_unstable_mode_moves_most": "H", "hydrogen": [{"nearest_O_Å": 1.111, "next_O_Å": 1.39, "between_those_O_Å": 2.45, "nearest_O's_metals": "In at 2.11 Å (5 O), In at 2.17 Å (5 O), In at 2.25 Å (6 O)", "Bader_charge_e": 0.62}], "atoms_within_3.5_Å_of_the_moving_H_xyz": "H 0.00 0.00 0.00; O -0.30 -0.87 -0.63; O 0.16 0.75 1.16; In 0.15 -2.04 1.15; In -2.41 -0.77 -0.65; O 0.17 1.44 -2.22; In -0.95 2.50 0.58; O -2.46 1.36 -0.56; O -1.93 -1.48 1.64; O 2.00 -1.44 1.64; In 2.10 1.44 1.53; In 0.99 -1.94 -2.12; O 1.29 3.07 0.15", "imaginary_wavenumber_cm⁻¹": 452}, "end": {"hydrogen_is": "a hydroxyl", "hydrogen": [{"nearest_O_Å": 1.016, "next_O_Å": 1.6, "between_those_O_Å": 2.58, "nearest_O's_metals": "In at 2.16 Å (5 O), In at 2.25 Å (6 O), In at 2.27 Å (6 O)", "Bader_charge_e": 0.64}]}, "end_over_the_start_eV": {"r²SCAN": -0.16, "HSE06": -0.1, "DD-PBE0": -0.1, "HISS": -0.06, "HSE06, relaxed": -0.1}, "barrier_eV": {"r²SCAN": 0.73, "HSE06": 0.75, "DD-PBE0": 0.74, "HISS": 0.79, "HSE06, relaxed": 0.74}, "barrier's_range_across_methods": {"eV": 0.05, "percent_of_their_mean": 7}, "zero-point_change_eV": -0.12, "rates": {"100 °C": {"prefactor_THz": 420.0, "log10_of_the_rate_per_second": {"r²SCAN": 4.7, "HSE06": 4.6, "DD-PBE0": 4.6, "HISS": 4.0, "HSE06, relaxed": 4.6}, "range_in_decades": 0.7, "H's_rate_over_D's": 2.9}, "250 °C": {"prefactor_THz": 170.0, "log10_of_the_rate_per_second": {"r²SCAN": 7.2, "HSE06": 7.0, "DD-PBE0": 7.1, "HISS": 6.7, "HSE06, relaxed": 7.1}, "range_in_decades": 0.5, "H's_rate_over_D's": 2.2}, "400 °C": {"prefactor_THz": 100.0, "log10_of_the_rate_per_second": {"r²SCAN": 8.5, "HSE06": 8.4, "DD-PBE0": 8.4, "HISS": 8.1, "HSE06, relaxed": 8.4}, "range_in_decades": 0.4, "H's_rate_over_D's": 1.8}}}, {"hop": "the proton moves to another O", "saddles_on_the_way": 1, "H_moves_Å": [1.34], "film's_change": {"furthest_move": "O by 0.70 Å", "move_over_0.5_Å": "2 O and 1 In", "bonds_broken": "2 In–O", "bonds_made": "1 In–O"}, "saddle": {"its_unstable_mode_moves_most": "H", "hydrogen": [{"nearest_O_Å": 1.214, "next_O_Å": 1.26, "between_those_O_Å": 2.36, "nearest_O's_metals": "Sn at 2.22 Å (6 O), In at 2.26 Å (5 O), In at 2.41 Å (6 O)", "Bader_charge_e": 0.57}], "atoms_within_3.5_Å_of_the_moving_H_xyz": "H 0.00 0.00 0.00; O 0.08 -1.12 -0.46; O 0.42 0.79 0.88; Sn 0.55 -1.09 1.71; O -2.07 0.57 -0.35; In 2.01 -0.12 -1.06; In -1.20 2.16 0.98; O 2.45 -1.11 0.89; In -1.26 1.21 -2.25; O 0.94 1.17 -2.46; In -2.54 -1.37 0.21; O -1.36 -1.64 2.00; O -0.90 2.94 -1.04; O 2.92 1.73 -0.52; O -2.01 1.12 2.62", "imaginary_wavenumber_cm⁻¹": 1247}, "end": {"hydrogen_is": "a hydroxyl", "hydrogen": [{"nearest_O_Å": 0.978, "next_O_Å": 1.95, "between_those_O_Å": 2.62, "nearest_O's_metals": "Sn at 2.12 Å (6 O), In at 2.20 Å (6 O)", "Bader_charge_e": 0.57}]}, "end_over_the_start_eV": {"r²SCAN": 0.69, "HSE06": 0.89, "DD-PBE0": 0.88, "HISS": 1.09, "HSE06, relaxed": 0.85}, "barrier_eV": {"r²SCAN": 1.13, "HSE06": 1.32, "DD-PBE0": 1.31, "HISS": 1.54, "HSE06, relaxed": 1.29}, "barrier's_range_across_methods": {"eV": 0.41, "percent_of_their_mean": 31}, "zero-point_change_eV": -0.18, "rates": {"100 °C": {"prefactor_THz": 15000.0, "log10_of_the_rate_per_second": {"r²SCAN": 0.9, "HSE06": -1.6, "DD-PBE0": -1.5, "HISS": -4.6, "HSE06, relaxed": -1.2}, "range_in_decades": 5.6, "H's_rate_over_D's": 6.1}, "250 °C": {"prefactor_THz": 2700.0, "log10_of_the_rate_per_second": {"r²SCAN": 4.6, "HSE06": 2.7, "DD-PBE0": 2.8, "HISS": 0.6, "HSE06, relaxed": 3.0}, "range_in_decades": 4.0, "H's_rate_over_D's": 3.2}, "400 °C": {"prefactor_THz": 1200.0, "log10_of_the_rate_per_second": {"r²SCAN": 6.6, "HSE06": 5.2, "DD-PBE0": 5.3, "HISS": 3.5, "HSE06, relaxed": 5.5}, "range_in_decades": 3.1, "H's_rate_over_D's": 2.4}}, "notes": ["Its prefactor is unusually large, as the modes are much softer at the saddle. The harmonic rate may be too high."]}]}, {"charge": "−1", "start": {"hydrogen_is": "H on metal", "hydrogen": [{"nearest_O_Å": 2.382, "its_metals": "In at 1.78 Å (4 O), In at 1.98 Å (5 O)", "Bader_charge_e": -0.41}]}, "search": "22 relaxations at neighbouring places, 13 NEBs and 17 saddles", "ionising": "It can give electrons to the conduction band, as it becomes a hydroxyl. In r²SCAN the lowest such way found has its top 0.54 eV over the start. That is only an upper bound, and has no rate, since the band lies well over its true edge at this k-point.", "hops": [{"hop": "H moves among the metals", "saddles_on_the_way": 2, "H_moves_Å": [2.74], "film's_change": {"furthest_move": "O by 0.92 Å", "move_over_0.5_Å": "5 O", "bonds_broken": "2 In–O and 1 Sn–O", "bonds_made": "4 In–O"}, "saddle": {"its_unstable_mode_moves_most": "H", "hydrogen": [{"nearest_O_Å": 2.32, "its_metals": "In at 1.78 Å (4 O)", "Bader_charge_e": -0.4}], "atoms_within_3.5_Å_of_the_moving_H_xyz": "H 0.00 0.00 0.00; In 0.56 0.37 1.65; O 2.20 0.15 -0.72; O -1.01 -0.64 -2.04; O -1.62 1.10 1.35; In -2.38 0.27 -0.65; Sn 0.92 -0.14 -2.44; O 1.26 -1.55 1.93; In 1.78 2.26 -0.41; In 2.50 -1.75 0.19; O 0.80 1.87 -2.31; O 1.34 -2.12 -1.88; O -1.98 2.27 -1.22; O 2.16 1.81 1.63; O -2.88 -1.54 0.56", "imaginary_wavenumber_cm⁻¹": 146}, "end": {"hydrogen_is": "H on metal", "hydrogen": [{"nearest_O_Å": 2.453, "its_metals": "In at 1.89 Å (5 O), In at 2.00 Å (5 O)", "Bader_charge_e": -0.46}]}, "end_over_the_start_eV": {"r²SCAN": -0.12, "HSE06": -0.03, "DD-PBE0": -0.03, "HISS": 0.03, "HSE06, relaxed": -0.04}, "barrier_eV": {"r²SCAN": 0.39, "HSE06": 0.46, "DD-PBE0": 0.45, "HISS": 0.54, "HSE06, relaxed": 0.45}, "barrier's_range_across_methods": {"eV": 0.15, "percent_of_their_mean": 32}, "zero-point_change_eV": -0.05, "rates": {"100 °C": {"prefactor_THz": 44.0, "log10_of_the_rate_per_second": {"r²SCAN": 8.3, "HSE06": 7.5, "DD-PBE0": 7.5, "HISS": 6.3, "HSE06, relaxed": 7.5}, "range_in_decades": 2.0, "H's_rate_over_D's": 1.5}, "250 °C": {"prefactor_THz": 36.0, "log10_of_the_rate_per_second": {"r²SCAN": 9.8, "HSE06": 9.2, "DD-PBE0": 9.2, "HISS": 8.3, "HSE06, relaxed": 9.2}, "range_in_decades": 1.4, "H's_rate_over_D's": 1.3}, "400 °C": {"prefactor_THz": 33.0, "log10_of_the_rate_per_second": {"r²SCAN": 10.6, "HSE06": 10.1, "DD-PBE0": 10.1, "HISS": 9.5, "HSE06, relaxed": 10.1}, "range_in_decades": 1.1, "H's_rate_over_D's": 1.3}}}]}], "note_on_the_runs": "A run of rough relaxations has up to four, with the time of all and the steps of the longest.", "run_times": ["rough r²SCAN relaxations of a search, in our DFT code, 10 runs (156 atoms): 338 to 1,879 s each on 4 vCPUs (AMD EPYC, AMD EPYC 9755, Intel Xeon).", "rough r²SCAN bands, with their saddles and descents, in our DFT code, 40 runs (156 atoms): 161 to 5,075 s each on 4 vCPUs (AMD EPYC, AMD EPYC 9755, Intel Xeon).", "r²SCAN saddle search and single point, in our DFT code, 6 runs (156 atoms): 153 to 498 s each on 8 vCPUs (AMD EPYC, AMD EPYC 9755, Intel Xeon).", "a rough r²SCAN saddle and its descents, in our DFT code (156 atoms): 400 s on 4 vCPUs (AMD EPYC).", "single points in HSE06, DD-PBE0, HISS, with the search for lower states, in our DFT code, 10 runs (156 atoms): 41 to 100 s each on one H100.", "r²SCAN relaxation and single point, in our DFT code, 5 runs (156 atoms): 135 to 284 s each on 8 vCPUs (AMD EPYC, AMD EPYC 9755).", "HSE06 relaxation and single point, in our DFT code, 5 runs (156 atoms): 21 to 37 s each on one H100.", "the whole cell's rough r²SCAN force constants, by finite differences, in our DFT code, 10 runs (156 atoms): 143 to 234 s each on one H100.", "HSE06 saddle search and single point, in our DFT code, 4 runs (156 atoms): 26 to 48 s each on one H100.", "single points in r²SCAN, HSE06, DD-PBE0, HISS, with the search for lower states, in our DFT code, 6 runs (156 atoms): 39 to 46 s each on one H100."]}